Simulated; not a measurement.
{"formula": "Ti5CoPd4", "space_group": "Pmm2", "property": "altermagnetism and spin splitting", "method": {"name": "r²SCAN", "program": "dft", "known_error": "Its classing of a given order agreed with a second analysis for all 137 antiferromagnets in our tests, so it is as sure as the calculated order and structure."}, "notes": ["These values belong to the calculated collinear order, which may well not be the real one, and another order would have others.", "The remaining notes are on the crystal's structure and ground state.", "r²SCAN puts the magnetic metals Cr, Fe and Co too low in energy beside many of their compounds, so one that has been made can seem unstable, most of all where that element is among its competing phases.", "r²SCAN can give a metal moments that are too large, or that the real one lacks, and can choose the wrong order."], "caution": "The crystal's structure or ground state is in some doubt; see the notes after the results.", "structure": {"cell": {"a": 2.871, "b": 14.27, "c": 3.684}, "sites": [["Ti", "1a", 0, 0, 0], ["Ti", "2g", 0, 0.2026, 0.0002], ["Ti", "2g", 0, 0.4087, 0.9965], ["Co", "1d", 0.5, 0.5, 0.4886], ["Pd", "2h", 0.5, 0.1011, 0.5], ["Pd", "2h", 0.5, 0.3035, 0.5017]], "relaxed_in": "r²SCAN", "starting_structure": "a calculated one from the Alexandria database"}, "values": {"is_altermagnet": false, "largest_spin_moment_within_a_sphere_μB": 1.45}, "ground_state": {"method": "r²SCAN", "program": "dft", "energy_above_hull_meV_per_atom": 60, "magnetic_order": "antiferromagnetic"}, "notes_on_the_results": {"notes": ["In the calculated order, spins are parallel out to 2.87 Å, and opposed in all of the Co–Co pairs at 3.68 Å and in all at 4.67 Å. The real crystal's pattern can be another.", "It isn't an altermagnet, since a translation takes one spin's atoms to the other's, which makes the two spins' bands the same at every k-point. None of the orders that were searched is one.", "The remaining notes are on the crystal's structure and ground state.", "The crystal's structure is within 0.1 Å of space group Pmmm.", "The crystal's relaxation began in space group P4/mmm with 10 atoms in the primitive cell, and didn't keep that symmetry.", "Against the structure on which the magnetic orders were first compared, the lowest one's relaxation strains the crystal by up to 12.6%."]}}